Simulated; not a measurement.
{"formula": "Pt(NH3)2Cl2", "space_group": "P-1", "property": "effective masses", "method": {"name": "r²SCAN+rVV10 without spin–orbit coupling or phonons, as the bare bands' conductivity masses, averaged over each edge's carriers at 300 K", "program": "The DFT code and BoltzTraP2 26.3.1", "known_error": "We have no test on crystals of molecules or on the edges of a gap that may lie between d levels, whose masses depend strongly on the functional, and whose real carriers often hop as small polarons."}, "notes": ["A carrier's mass is the harmonic mean over directions.", "The distance to the next band is the least at one k-point, among the states within 0.1 eV of the edge.", "Spin–orbit coupling on its heavy atoms can change the masses markedly.", "Values are capped at 50 mₑ. A heavier mass is only rough, and the interpolation's noise can make it far too light.", "Coordinates of k are in the reciprocal axes of the conventional cell."], "caution": "The crystal's structure or ground state is in some doubt; see the notes after the results.", "values": {"electron_mass_mₑ": 1.8, "electron_masses_by_direction_mₑ": {"at 25° from [1−10]": 1.1, "at 21° from [110]": 1.6, "at 12° from c": 8.0}, "electron_density_of_states_mass_mₑ": 2.5, "effective_density_of_conduction_states_at_300_K_per_cm3": 9.7e+19, "conduction_bottom_at": "zone-boundary point k = (0.5, 0.5, 0)", "distance_to_the_next_conduction_band_eV": 0.14, "hole_mass_mₑ": 0.92, "hole_masses_by_direction_mₑ": {"along c": 0.31, "normal to the bc plane": "over 50", "normal to the ac plane": "over 50"}, "hole_density_of_states_mass_mₑ": 6.9, "effective_density_of_valence_states_at_300_K_per_cm3": 4.5e+20, "valence_top_at": "zone-boundary point k = (0.5, 0, 0)", "distance_to_the_next_valence_band_eV": 1.01}, "structure": {"cell": {"a": 6.207, "b": 6.444, "c": 6.675, "alpha": 69.31, "beta": 83.55, "gamma": 87.45}, "sites": [["Pt", "2i", 0.0292, -0.009, 0.2477], ["N", "2i", 0.1326, 0.2966, 0.6977], ["N", "2i", 0.2553, 0.8347, 0.7842], ["H", "2i", 0.0264, 0.4163, 0.7161], ["H", "2i", 0.2118, 0.3539, 0.546], ["H", "2i", 0.2376, 0.6839, 0.9053], ["H", "2i", 0.2433, 0.2758, 0.8053], ["H", "2i", 0.305, 0.8074, 0.6439], ["H", "2i", 0.3793, 0.9138, 0.8158], ["Cl", "2i", 0.2136, 0.318, 0.184], ["Cl", "2i", 0.3503, 0.787, 0.2958]], "relaxed_in": "r²SCAN+rVV10", "starting_structure": "a calculated one from the Materials Cloud three-dimensional crystals database, as copied in the data set Massive Atomic Diversity"}, "ground_state": {"method": "r²SCAN+rVV10", "program": "dft", "energy_above_hull_meV_per_atom": 44, "magnetic_order": "none"}, "notes_on_the_results": {"notes": ["The valence band comes within 0.02 eV of its top at the zone-boundary point k = (0.5, 0.5, 0) too.", "Holes, whose edge lies at the zone-boundary point k = (0.5, 0, 0): 0.31 mₑ along c, 120 normal to the bc plane and 310 normal to the ac plane, with a harmonic mean of 0.92. Their band comes within 0.02 eV of that edge at the zone-boundary point k = (0.5, 0.5, 0), where the gap counts as direct. Their density-of-states mass, with all bands and valleys, is 6.87 mₑ. At the edge's own wavevector, the next band lies 1.15 eV lower. Among the states within 0.1 eV of the edge, that vertical distance falls to about 1.01 eV.", "The remaining notes are on the crystal's structure and ground state.", "In our tests on crystals of molecules, so narrow a gap in r²SCAN+rVV10 was typically 25 to 40% narrower than HSE06's."]}, "run_times": {"this_property": ["r²SCAN+rVV10 single point with band energies, 5 runs (22 atoms, 36 k-points): from 5 s (bands at 122 k-points) to 13 s (bands at 320 k-points) on 16 vCPUs (AMD EPYC), summing to 51 s.", "BoltzTraP2, band interpolation and Boltzmann transport (22 atoms, 3 bands, 638 irreducible k-points): 8 s on 4 vCPUs (Intel Xeon).", "Together these used 14 vCPU-minutes."]}}